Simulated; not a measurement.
{"formula": "Sr2Bi3", "space_group": "Pnna", "property": "electric field gradients and quadrupole couplings", "method": {"name": "r²SCAN+rVV10", "program": "dft", "known_error": "In our tests on 74 crystals, 83 quadrupole couplings of various elements lay typically 10% from the measured ones, and within 25% four times in five, though small ones can be far off."}, "notes": ["The gradients are for atoms at rest. Vzz is the tensor's principal value of largest size. A coupling is the size of eQVzz/h, for the isotope's tabulated quadrupole moment Q (Stone, IAEA, INDC(NDS)-0833, 2021, and for Bi arXiv:2503.19488). A site's number counts its element's sites in the structure's order. The gradients are calculated with harder PAW data than usual, which can change the gradients at elements other than Bi by about a tenth.", "Spin–orbit coupling is left out, which can move the gradients at and beside Bi. In our tests it moved some heavy elements' by next to nothing, and Bi's in Bi₂Se₃ by over half."], "caution": "Some of these results are doubtful; see the notes after them.", "values": {"sites": {"Sr1": {"Vzz_1e21_V_per_m2": -0.98, "asymmetry": 0.57, "isotope": "87Sr", "quadrupole_coupling_size_MHz": 7.22, "highest_NQR_line_MHz": 1.17}, "Sr2": {"Vzz_1e21_V_per_m2": 1.31, "asymmetry": 0.9, "isotope": "87Sr", "quadrupole_coupling_size_MHz": 9.64, "highest_NQR_line_MHz": 1.5}, "Bi1": {"Vzz_1e21_V_per_m2": 84.1, "asymmetry": 0.73, "Vzz_axis": "at 23° to its shortest bond (to Bi)", "isotope": "209Bi", "quadrupole_coupling_size_MHz": 858, "highest_NQR_line_MHz": 137}, "Bi2": {"Vzz_1e21_V_per_m2": -104, "asymmetry": 0.38, "Vzz_axis": "at 88° to its shortest bond (to Bi)", "isotope": "209Bi", "quadrupole_coupling_size_MHz": 1057, "highest_NQR_line_MHz": 174}}}, "structure": {"cell": {"a": 15.586, "b": 6.802, "c": 6.612}, "sites": [["Sr", "4c", 0.25, 0, 0.06], ["Sr", "4d", 0.0005, 0.25, 0.25], ["Bi", "4d", 0.4278, 0.25, 0.25], ["Bi", "8e", 0.1547, 0.0623, 0.5787]], "relaxed_in": "r²SCAN+rVV10", "starting_structure": "a measured one from the Crystallography Open Database"}, "ground_state": {"method": "r²SCAN+rVV10", "program": "dft", "energy_above_hull_meV_per_atom": 0, "magnetic_order": "none"}, "notes_on_the_results": {"notes": ["By Löwdin's projections, Bi1's p orbital along the axis of Vzz holds 0.94 electrons, and the two across it 1.34 each on average; Bi2's p orbital along the axis of Vzz holds 1.45 electrons, and the two across it 0.98 each on average. These counts move charge from anions to cations, so they compare only between sites with like neighbours, and to about 0.03 electron. In our tests such counts followed large changes of a gradient, but not always those of about 10%.", "At Sr1 and Sr2, a coarser mesh of k-points may change the gradient by up to a quarter, or by 0.04 × 10²¹ V/m² where it is small.", "Where the asymmetry is near 1, Vzz's sign and axis say little.", "The remaining notes are on the crystal's structure and ground state.", "An estimate puts this formula's other structure higher. It rests on a stored DFT result in the DFT code's r²SCAN, shifted by a fit to the scale of the DFT code's r²SCAN+rVV10. Only the shift depends on a structure that a learned potential relaxed."]}, "run_times": {"this_property": ["r²SCAN+rVV10 single point with electric field gradients, 2 runs (20 atoms, 800 eV cutoff): 72 s (144 k-points) and 96 s (288 k-points) on 16 vCPUs (AMD EPYC).", "r²SCAN+rVV10 single point (20 atoms, 144 k-points): 31 s on 16 vCPUs (AMD EPYC).", "Together these used 53 vCPU-minutes."]}}